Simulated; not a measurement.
{"formula": "C3H3NO2S2", "space_group": "P2_1/c", "property": "relaxed structure and formation energy", "method": {"name": "r²SCAN+rVV10", "program": "dft", "known_error": "On molecular and organic crystals with hydrogen in our tests, none with a Hubbard U, it put 14 formation energies 0.1 eV per atom below their measured enthalpies, and made volumes 5% too small, on average. Its competing phases and elements may have used any of our builds. Put on one zero, their energies agreed within 0.13 meV per atom in nine of ten, but about one magnetic run in fifty ended in another state."}, "notes": ["The hull is built from a list of measured and predicted phases of these elements, in the same method. Most of those were relaxed by a learned potential and then loosely by DFT, which in a few left the potential's cell as it was.", "The formation energy leaves out zero-point energy, which matters with so much hydrogen.", "The cohesive energy is relative to free atoms, and not to free molecules.", "An organic compound can lie far above the hull and still keep, since its bonds change only over high barriers.", "The groups are judged by their atoms' distances, and leave out bonds to metals.", "A label such as C1 counts that element's sites, in the structure's order.", "The formation energy is relative to graphite, H₂ molecules, O₂ molecules, N₂ molecules and orthorhombic S₈.", "Our list of phases has no other structure of this formula, so none was compared.", "In a crystal of molecules, the gap in r²SCAN+rVV10 was typically 35 to 45% narrower than by G₀W₀ in our tests."], "values": {"formation_energy_eV_per_atom": -0.018, "energy_above_hull_meV_per_atom": 550, "cohesive_energy_eV_per_atom": 4.27, "band_gap_eV": 2.36, "gap_is_direct": false, "least_direct_gap_eV": 2.48, "density_g_per_cm3": 1.92, "volume_Å3_per_atom": 11.74, "magnetic_order": "none", "covalent_groups_of_non_metals_per_formula_unit": {"C3H3NO2S2": 1}, "dimensions_of_bonding": 0, "is_polar": false, "nearest_neighbours_Å": {"C–H": 1.08, "O–N": 1.25, "C–C": 1.37, "C–S": 1.72}, "neighbours": {"C1": "1 C at 1.37 Å and 2 S at 1.72 and 1.73 Å", "C2": "1 H at 1.08 Å, 1 C at 1.37 Å and 1 N at 1.38 Å (C–C–N 119°)", "C3": "2 H at 1.09 Å (111° apart) and 2 S at 1.82 and 1.83 Å (S–C–S 94°)", "H1, H2 and H3": "1 C at 1.08 to 1.09 Å", "O1 and O2": "1 N at 1.25 to 1.26 Å", "N": "2 O at 1.25 and 1.26 Å and 1 C at 1.38 Å", "S1 and S2": "2 C at 1.72 to 1.83 Å (83° apart)"}, "lowest_mixture_of_other_formulas": [{"formula": "NH4HCO3", "space_group": "Pccn", "share_of_atoms": 0.455, "formation_energy_eV_per_atom": -0.965, "structure_is_from": "the Materials Project"}, {"formula": "C3H3O3N3", "space_group": "C2/c", "share_of_atoms": 0.182, "formation_energy_eV_per_atom": -0.711, "structure_is_from": "the Materials Project"}, {"formula": "C", "share_of_atoms": 0.182}, {"formula": "S", "share_of_atoms": 0.182}], "energy_above_that_mixture_meV_per_atom": 550}, "measured": ["Measured at an unlisted temperature: a = 3.920 Å, b = 18.322 Å, c = 8.007 Å and β = 105.24° (Acta Crystallographica C, 2000; COD 2011383). The relaxed volume is 6.9% smaller. In the measured cell, the relaxed fractional coordinates put every atom but H within 0.10 Å of its measured place, and every H within 0.24 Å. A measured place of H is often rough, above all where it was found with X-rays, which hardly see H and put it too near the atom that it is bonded to.", "Measured: volume 12.61 Å³/atom (293 K, diffraction)."], "structure": {"cell": {"a": 3.782, "b": 17.906, "c": 7.887, "beta": 104.71}, "sites": [["C", "4e", -0.0062, 0.1099, 0.3519], ["C", "4e", 0.069, 0.5749, 0.3068], ["C", "4e", 0.118, 0.1703, 0.624], ["H", "4e", 0.0435, 0.6647, 0.7805], ["H", "4e", 0.0398, 0.021, 0.1704], ["H", "4e", 0.3505, 0.2072, 0.6725], ["O", "4e", 0.3292, 0.5798, 0.599], ["O", "4e", 0.4192, 0.6729, 0.4354], ["N", "4e", 0.2802, 0.6106, 0.4526], ["S", "4e", 0.1494, 0.6959, 0.0959], ["S", "4e", 0.2455, 0.0798, 0.5544]], "relaxed_in": "r²SCAN+rVV10", "before_relaxation": {"source": "a measured one from the Crystallography Open Database", "space_group": "P2_1/c", "cell": {"a": 3.92, "b": 18.322, "c": 8.007, "beta": 105.24}, "sites": [["C", "4e", 0.0038, 0.1101, 0.3492], ["C", "4e", 0.0621, 0.5752, 0.3036], ["C", "4e", 0.1332, 0.1698, 0.6182], ["H", "4e", 0.006, 0.667, 0.7982], ["H", "4e", 0.0286, 0.0287, 0.1892], ["H", "4e", 0.3365, 0.2013, 0.6609], ["O", "4e", 0.3195, 0.5783, 0.594], ["O", "4e", 0.3974, 0.6711, 0.4379], ["N", "4e", 0.2701, 0.61, 0.4522], ["S", "4e", 0.1282, 0.695, 0.0975], ["S", "4e", 0.2508, 0.0807, 0.5508]]}}, "notes_on_the_results": {"notes": ["DFT reaches this structure both by itself and after a learned potential has taken the relaxation's first steps. No distortion of lower symmetry was looked for, except any that an order of spins or orbitals brings, so the crystal may be unstable against one.", "Its volume ends 7% smaller than in the measured structure from which it began. The calculation leaves out thermal and zero-point expansion.", "The strongest bonds, judged by their lengths, form separate C₃H₃O₂NS₂ groups, and the shortest contact between those is H–O at 2.26 Å. Between atoms other than H it is O–S at 2.80 Å.", "The relaxed crystal is itself among the listed phases, and the Materials Project or the COD lists a sample in its space group.", "No moments survive from a start with parallel spins.", "The band gap is indirect, from a point near k = (0, 0, 0.43) to the zone-boundary point k = (0.5, 0, 0). The least direct gap lies at a point near k = (0, 0, 0.43). Here k is in the reciprocal axes of the conventional cell."]}, "run_times": {"relaxation_and_ground_state": ["The learned potential PET-MAD, first guess at the structure, which DFT may not use (44 atoms): 16 s on 4 vCPUs (Intel Xeon).", "r²SCAN+rVV10 single point, 2 runs (44 atoms, spin-polarised): 10 s (18 k-points) and 13 s (20 k-points) on 16 vCPUs (AMD EPYC).", "r²SCAN+rVV10 relaxation, 4 runs (44 atoms): from 12 s (16 k-points, 5 steps) to 29 s (18 k-points, 13 steps) on 16 vCPUs (AMD EPYC), summing to 80 s.", "r²SCAN+rVV10 single point with band energies, 3 runs (44 atoms, 20 k-points): from 6 s (bands at 20 k-points) to 14 s (bands at 40 k-points) on 16 vCPUs (AMD EPYC), summing to 34 s.", "Together these used 38 vCPU-minutes."]}}